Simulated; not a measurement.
{"formula": "Hf2TiPd4As4", "space_group": "Pm", "property": "band gap", "method": {"name": "HSE06, without phonons or spin–orbit coupling, but for the values that name the coupling", "program": "dft", "known_error": "In our tests HSE06 closed several narrow gaps, of up to 0.3 eV, and an optical one of 0.75 eV. A zero can also be false where the real crystal has a lower symmetry."}, "structure": {"cell": {"a": 6.578, "b": 3.856, "c": 7.632, "beta": 90.94}, "sites": [["Hf", "1a", 0, 0, 0], ["Hf", "1a", 0.4977, 0, 0.1342], ["Ti", "1b", 0.5801, 0.5, 0.5099], ["Pd", "1a", 0.4144, 0, 0.7583], ["Pd", "1a", 0.9033, 0, 0.3833], ["Pd", "1b", 0.1936, 0.5, 0.2594], ["Pd", "1b", 0.6811, 0.5, 0.8834], ["As", "1a", 0.3087, 0, 0.449], ["As", "1a", 0.8122, 0, 0.6916], ["As", "1b", 0.2713, 0.5, 0.9333], ["As", "1b", 0.7835, 0.5, 0.2027]], "relaxed_in": "r²SCAN", "starting_structure": "a calculated one from the Open Quantum Materials Database"}, "values": {"band_gap_eV": 0.0, "band_gap_with_spin_orbit_eV": 0.0}, "ground_state": {"method": "r²SCAN", "program": "dft", "energy_above_hull_meV_per_atom": 27, "band_gap_eV": 0.0, "band_gap_with_spin_orbit_eV": 0.0, "magnetic_order": "none"}, "notes_on_the_results": {"notes": ["The valence and conduction bands overlap, by at least 0.33 eV.", "When HSE06 is made self-consistent with spin–orbit coupling, any gap is still under 0.05 eV."]}, "run_times": {"this_property": ["HSE06 single point with band energies (11 atoms, 72 k-points, bands at 14 k-points): 61 s on 16 vCPUs (AMD EPYC).", "HSE06+SOC single point with band energies (11 atoms, 72 k-points, bands at 2 k-points): 4.8 min on 32 vCPUs (AMD EPYC).", "Together these used 2.8 vCPU-hours."]}}